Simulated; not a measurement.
{"formula": "Sr2BN2F", "space_group": "Pnma", "property": "point defect", "of": {"defect": "interstitial H"}, "method": {"name": "HSE06 supercell at one k-point, with the atoms held where r²SCAN left them after a search in PBEsol, and corrected for its size", "program": "VASP 6.6.1, with our DFT code for the band gap and the permittivities, and pydefect 0.10.1 for the correction", "known_error": "Hydrogen's levels were 0.09 eV from measured ones on average in eight semiconductors, though in wide gaps it came out deep where a shallow state is also seen."}, "notes": ["Charges from +1 to −1 were calculated, in a supercell of 72 atoms whose images lie 9.9 Å apart. There, at one mean-value k-point, away from Γ, VASP relaxed eleven defect structures with PBEsol, and then, with r²SCAN, the best at each charge that the defect held. A relaxation stops, often at its first step in the second functional, once it is predicted to gain under 4 meV more in the first or 8 meV in the second, and that gain is counted. One that runs out of steps may have up to 50 meV left. The size correction (after Kumagai and Oba) uses a static permittivity of 9.4 to 10.4 by axis.", "Only its likeliest places were calculated, so a lower one may have been missed. Only the nearest neighbours are listed, so longer bonds may be left out.", "The remaining notes are on the crystal's structure and ground state.", "The gap in r²SCAN is typically 20 to 30% too narrow, by our tests."], "caution": "Some of these results are doubtful; see the notes after them.", "structure": {"cell": {"a": 9.865, "b": 3.908, "c": 10.197}, "sites": [["Sr", "4c", 0.0262, 0.25, 0.1616], ["Sr", "4c", 0.1767, 0.25, 0.5201], ["B", "4c", 0.2289, 0.25, 0.8276], ["N", "4c", 0.1472, 0.25, 0.9337], ["N", "4c", 0.3173, 0.25, 0.7293], ["F", "4c", 0.4538, 0.25, 0.1005]], "relaxed_in": "r²SCAN", "starting_structure": "a measured one from the Crystallography Open Database"}, "values": {"host_band_gap_eV": 3.74, "stable_charges": [1, -1], "transition_levels": [{"charges": "+1/-1", "above_valence_band_eV": 2.24, "below_conduction_band_eV": 1.5}]}, "ground_state": {"method": "r²SCAN", "program": "our DFT code", "energy_above_hull_meV_per_atom": 0, "magnetic_order": "none"}, "notes_on_the_results": {"notes": ["VASP then ran HSE06 on three of the defect's structures and on the perfect cell, with the atoms held. Those are the states that were stable in r²SCAN or might become so, and the hybrid hasn't tested any other charge. The valence-band top is the perfect cell's highest level, moved by r²SCAN's step from its k-point to the true top, and the gap of 3.7 eV is HSE06's by our DFT code.", "As the Fermi level rises through the gap, the defect's charge goes from +1 to −1. (+1/−1) lies 2.24 eV above the valence-band top and 1.50 eV below the conduction-band bottom. It takes more than one electron at once (negative U), and there the charge 0 lies 0.63 eV higher.", "Counting from the valence-band top, the study from r²SCAN's energies, in the same gap, has (+1/−1) at 2.19 eV.", "At a charge of +1, it has 1 N at 1.03 Å. At a charge of −1, it has 1 B at 1.34 Å.", "HSE06 often makes so wide a gap too narrow, by a few tenths of an eV or, in the widest, by over 2 eV, so levels may lie further from one edge or both than is given, and one just inside the true gap may be missed."]}, "run_times": {"this_property": ["Our DFT code, r²SCAN single point (24 atoms, 24 k-points): 14 s on 4 vCPUs (AMD EPYC).", "Our DFT code, HSE06 single point (24 atoms, 12 k-points): 58 s on 16 vCPUs (AMD EPYC).", "Our DFT code, r²SCAN single point with band energies (24 atoms, 48 k-points, bands at 4 k-points): 24 s on 4 vCPUs (AMD EPYC).", "Our DFT code, r²SCAN DFPT Γ-point phonons, permittivity and Born charges with their ground state (24 atoms, 24 k-points, further k-points of its own for the field's response): 51 s on 16 vCPUs (AMD EPYC).", "pydefect, finite-size charge corrections, 14 runs: 2 to 3 s each on 4 vCPUs (AMD EPYC), summing to 31 s.", "Its runs, timed or not, include those on the perfect crystal, and the semilocal search for the defect's structures."]}}